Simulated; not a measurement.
{"formula": "Ti2GeN", "space_group": "R-3m", "property": "plasma frequency and Fermi velocity", "method": {"name": "r²SCAN", "program": "The DFT code and BoltzTraP2 26.3.1", "known_error": "In our tests on 28 metals, its plasma frequencies missed the measured ones by 13% in the median and were mostly too high, most of all in the magnets Fe and FeSn, at 1.7 and 2.6 times the measured."}, "notes": ["BoltzTraP2 interpolated the bands from 438 irreducible k-points. The sums over the Fermi surface are at 300 K, without spin–orbit coupling. The plasma frequency is Drude's, unscreened. All electrons are taken to have one mean free path λ, which isn't calculated. Correlations that make electrons heavier are left out."], "structure": {"cell": {"a": 3.032, "c": 19.506}, "sites": [["Ti", "6c", 0, 0, 0.2246], ["Ge", "3a", 0, 0, 0], ["N", "3b", 0, 0, 0.5]], "relaxed_in": "r²SCAN", "starting_structure": "a calculated one from the Alexandria database"}, "values": {"plasma_frequency_eV": 5.31, "rms_fermi_velocity_1e5_m_per_s": 5.21, "resistivity_times_mean_free_path_1e-16_ohm_m2": 10.1, "lowest_plasma_frequency_eV": 4.08, "highest_plasma_frequency_eV": 5.83, "resistivity_times_mean_free_path_along_best_axis_1e-16_ohm_m2": 8.52, "resistivity_times_mean_free_path_along_worst_axis_1e-16_ohm_m2": 16.1}, "ground_state": {"method": "r²SCAN", "program": "dft", "energy_above_hull_meV_per_atom": 107, "magnetic_order": "none"}, "notes_on_the_results": {"notes": ["The plasma frequency is 5.83 eV in the ab plane and 4.08 along c, with a root mean square of 5.31. On their own k-mesh, these sums have 0.51 states per eV and atom at the Fermi level.", "The resistivity times λ is 8.52 × 10⁻¹⁶ Ω m² in the ab plane and 16.1 along c, with a harmonic mean of 10.1.", "The remaining notes are on the crystal's structure and ground state.", "Another structure of this formula, one from OQMD in space group P6_3/mmc, lies 83 meV per atom below the crystal."]}, "run_times": {"this_property": ["r²SCAN single point with band energies, 3 runs (4 atoms, 1,024 k-points): from 8 s (bands at 144 k-points) to 9 s (bands at 320 k-points) on 4 vCPUs (AMD EPYC), summing to 26 s.", "BoltzTraP2, band interpolation and Boltzmann transport, 2 runs (4 atoms, 4 bands): 8 s (144 irreducible k-points) and 9 s (438 irreducible k-points) on 4 vCPUs (Intel Xeon).", "Together these used 2.9 vCPU-minutes."]}}